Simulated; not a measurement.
{"property": "binding energies and charge levels of a defect pair", "host": "β-Si₃N₄", "formula": "Si3N4", "space_group": "P6_3/m", "defect": "Ti on a site of Si next to a vacancy of N", "symbol": "Ti_Si–v_N", "method": "The defects' values and the gaps are calculated by DFT, and not measured. The main ones are the hybrid HSE06's, with PBE0's and r²SCAN's beside them where those were obtained. The program is the DFT code, a plane-wave PAW code, at 420 eV, with one mean-value k-point in each supercell. In every functional the cell is held at r²SCAN's lattice, and the host's sites and the distances between them are r²SCAN's. At each charge r²SCAN relaxed many starts in the small cell (sites, bonds made or broken, spins and random moves), and the best of those in the main cell. HSE06 then relaxed the best few at the charges that might be stable, with further starts where a carrier might settle on one atom. PBE0, whose gap is wider, relaxed HSE06's lowest states again. Charged cells have Kumagai and Oba's correction (Phys. Rev. B 89, 195205), by our own code, with the static permittivity. Band edges are the perfect crystal's in the same functional, a hybrid's from a coarse mesh plus r²SCAN's change to a fine one, and they aren't shifted to the measured gap. As a check of the size, r²SCAN's lowest structures were relaxed again in the large cell. There is no spin–orbit coupling, dispersion term or vibrational energy. Each run's spin is collinear and fixed. Open shells with no net spin were tried only on dangling bonds in a covalent crystal, or where some moments had turned over by themselves. Holes on separate anions were mostly tried only with parallel spins, so their net spin is undecided.", "known_error": "Against 60 measured levels of pairs, most of them in Si and none a deep one in an oxide, this method's HSE06 missed by 0.09 eV on average and by at most 0.42, so close levels or spins may be in the wrong order, and 14 of the 60 came out metastable or at or beyond a band's edge. Against 18 measured binding energies HSE06 missed by 0.21 eV on average and by at most 0.74, nearly always binding too strongly. Other functionals' values weren't checked against measurements. Levels in wide-gap oxides and nitrides are probably less sure, since they move with the share of exact exchange. The large cell moved about 95% of r²SCAN's levels and bindings by 0.09 eV or less, though it tends to move a layered host's further. Searching 61 defects again, with three times the random moves, found a lower state in HSE06 for 5 of them, by 0.2 to 0.5 eV, and at 7 of 183 stable charges.", "definitions": "The two parts are nearest neighbours of their kinds of site, and an interstitial lies beside its partner or on an atom beside it. A binding energy is the separate parts' energy less the pair's, so it's positive where they attract. At a fixed charge the parts share it in the cheapest way that their counted states allow, which may leave a hole (h⁺) or an electron (e⁻) to the crystal. At a given Fermi level each has its own stable charge, and electrons come and go at that level. A neutral defect is the lowest of its neutral state and its charged ones with their carriers given to the crystal, at the band's edge or self-trapped. Each charge has the lowest sites, shape and spin that were found for it, so a level may join states on unlike sites. Levels are thermodynamic. Stable charges, structures and unlabelled values are HSE06's. A level at or just beyond an edge is of a localised state, and may lie inside the real gap, above all where HSE06's is too narrow. Another functional's values are for the same charges, from its own valence band, and may lie outside its own gap. They're left out where no such state was obtained in it, or its lowest isn't counted. A state isn't counted if a carrier has over 30% of its weight spread on the far half of the atoms, so shallow, hydrogen-like levels are missing, and such a donor or acceptor shows as charged across the gap. Nor is one in which the host breaks down at an extreme charge, by joining its anions with more holes than the parts bring or by further atoms leaving their sites, though most that have a milder charge's shape do count, as do most pairs with v_O at +2. Such states weren't searched in full. A state's energy is its cell's less the perfect cell's, with its electrons exchanged at the valence band's top and no reservoir for its atoms. Its nearest atoms are in Å from its middle. An atom's moment is the spin in its share of the cell, which can be a neighbour's dangling bond's. A small v is a vacancy.", "notes_with_values_in_HSE06_unless_they_name_another_method": ["Some of these results are doubtful; see the notes after them."], "band_gap_eV": {"HSE06": 5.78, "PBE0": 6.54, "r2SCAN": 4.99}, "binding_energies": {"at_fixed_charge": [{"reaction": "Ti_Si(0) + v_N(+3) → Ti_Si–v_N(+3)", "binding_eV": {"HSE06": 0.53, "PBE0": 0.52, "r2SCAN": 0.55, "r2SCAN_in_the_large_cell": 0.68}}, {"reaction": "Ti_Si(0) + v_N(+1) → Ti_Si–v_N(+1)", "binding_eV": {"HSE06": 1.0, "PBE0": 1.0, "r2SCAN": 1.02, "r2SCAN_in_the_large_cell": 1.02}}, {"reaction": "Ti_Si(0) + v_N(0) → Ti_Si–v_N(0)", "binding_eV": {"HSE06": 1.98, "PBE0": 1.98, "r2SCAN": 1.91, "r2SCAN_in_the_large_cell": 1.91}}, {"reaction": "Ti_Si(0) + v_N(-1) → Ti_Si–v_N(-1)", "binding_eV": {"HSE06": 2.15, "PBE0": 2.16, "r2SCAN": 2.1, "r2SCAN_in_the_large_cell": 2.09}}, {"reaction": "Ti_Si(-1) + v_N(-1) → Ti_Si–v_N(-2)", "binding_eV": {"HSE06": 1.81, "PBE0": 1.82, "r2SCAN": 1.87, "r2SCAN_in_the_large_cell": 1.87}}, {"reaction": "Ti_Si(-1) + v_N(-2) → Ti_Si–v_N(-3)", "binding_eV": {"HSE06": 1.3, "PBE0": 1.31, "r2SCAN": 1.36, "r2SCAN_in_the_large_cell": 1.35}}], "by_fermi_level_in_HSE06": [{"fermi_level": "the valence band's top", "reaction": "Ti_Si(0) + v_N(+3) → Ti_Si–v_N(+3)", "binding_eV": {"HSE06": 0.53}}, {"fermi_level": "mid-gap", "reaction": "Ti_Si(0) + v_N(0) + e⁻ → Ti_Si–v_N(-1)", "binding_eV": {"HSE06": 2.03}}, {"fermi_level": "the conduction band's bottom", "reaction": "Ti_Si(-2) + v_N(-3) → Ti_Si–v_N(-3) + 2 e⁻", "binding_eV": {"HSE06": 0.56}}], "between_neutral_defects_in_HSE06": {"binding_eV": {"HSE06": 1.98}, "with_their_carriers_in_the_crystal": []}}, "stable_charges_in_HSE06": [3, 1, 0, -1, -2, -3], "charge_transition_levels": [{"transition": "(+3/+1)", "above_valence_band_eV": {"HSE06": 0.32, "PBE0": 0.7, "r2SCAN": -0.35, "r2SCAN_in_the_large_cell": -0.26}, "below_conduction_band_in_HSE06_eV": 5.46}, {"transition": "(+1/0)", "above_valence_band_eV": {"HSE06": 1.87, "PBE0": 2.24, "r2SCAN": 1.32, "r2SCAN_in_the_large_cell": 1.32}, "below_conduction_band_in_HSE06_eV": 3.91}, {"transition": "(0/-1)", "above_valence_band_eV": {"HSE06": 2.83, "PBE0": 3.21, "r2SCAN": 2.28, "r2SCAN_in_the_large_cell": 2.29}, "below_conduction_band_in_HSE06_eV": 2.94}, {"transition": "(-1/-2)", "above_valence_band_eV": {"HSE06": 3.94, "PBE0": 4.32, "r2SCAN": 3.45, "r2SCAN_in_the_large_cell": 3.47}, "below_conduction_band_in_HSE06_eV": 1.84}, {"transition": "(-2/-3)", "above_valence_band_eV": {"HSE06": 5.56, "PBE0": 5.95, "r2SCAN": 4.85, "r2SCAN_in_the_large_cell": 4.86}, "below_conduction_band_in_HSE06_eV": 0.21}], "levels_of_metastable_charges_between": [{"transition": "(+3/+2)", "above_valence_band_eV": {"HSE06": 0.61, "r2SCAN": -0.15}, "below_conduction_band_in_HSE06_eV": 5.16}, {"transition": "(+2/+1)", "above_valence_band_eV": {"HSE06": 0.03, "r2SCAN": -0.55}, "below_conduction_band_in_HSE06_eV": 5.75}], "parts_alone": {"Ti_Si": {"stable_charges_in_HSE06": [0, -1, -2], "charge_transition_levels": [{"transition": "(0/-1)", "above_valence_band_eV": {"HSE06": 3.6, "PBE0": 3.98, "r2SCAN": 3.22, "r2SCAN_in_the_large_cell": 3.24}, "below_conduction_band_in_HSE06_eV": 2.18}, {"transition": "(-1/-2)", "above_valence_band_eV": {"HSE06": 5.4, "PBE0": 5.79, "r2SCAN": 4.75, "r2SCAN_in_the_large_cell": 4.78}, "below_conduction_band_in_HSE06_eV": 0.38}]}, "v_N": {"stable_charges_in_HSE06": [3, 1, 0, -1, -2, -3], "charge_transition_levels": [{"transition": "(+3/+1)", "above_valence_band_eV": {"HSE06": 0.55, "PBE0": 0.94, "r2SCAN": -0.11, "r2SCAN_in_the_large_cell": -0.09}, "below_conduction_band_in_HSE06_eV": 5.22}, {"transition": "(+1/0)", "above_valence_band_eV": {"HSE06": 2.85, "PBE0": 3.23, "r2SCAN": 2.21, "r2SCAN_in_the_large_cell": 2.21}, "below_conduction_band_in_HSE06_eV": 2.93}, {"transition": "(0/-1)", "above_valence_band_eV": {"HSE06": 3.01, "PBE0": 3.39, "r2SCAN": 2.47, "r2SCAN_in_the_large_cell": 2.47}, "below_conduction_band_in_HSE06_eV": 2.77}, {"transition": "(-1/-2)", "above_valence_band_eV": {"HSE06": 5.05, "PBE0": 5.44, "r2SCAN": 4.34, "r2SCAN_in_the_large_cell": 4.34}, "below_conduction_band_in_HSE06_eV": 0.73}, {"transition": "(-2/-3)", "above_valence_band_eV": {"HSE06": 5.42, "PBE0": 5.81, "r2SCAN": 4.84, "r2SCAN_in_the_large_cell": 4.86}, "below_conduction_band_in_HSE06_eV": 0.36}], "levels_of_metastable_charges_between": [{"transition": "(+3/+2)", "above_valence_band_eV": {"HSE06": 1.06, "PBE0": 1.45, "r2SCAN": 0.28, "r2SCAN_in_the_large_cell": 0.32}, "below_conduction_band_in_HSE06_eV": 4.71}, {"transition": "(+2/+1)", "above_valence_band_eV": {"HSE06": 0.05, "PBE0": 0.43, "r2SCAN": -0.51, "r2SCAN_in_the_large_cell": -0.51}, "below_conduction_band_in_HSE06_eV": 5.73}]}}, "states": [{"method": "HSE06", "charge": 3, "stable_for_fermi_levels_eV": [0.0, 0.32], "net_spin_μB": 0, "structure": "One Ti lies between the sites, with 4 N at 1.84 to 2.25 Å. A 4-fold site of Si is empty, 1.28 Å from the Ti. A 3-fold site of N is empty, 3.01 Å from the Ti. The two empty sites are 1.73 Å apart.", "energy_eV": {"HSE06": -1477.57}, "of_which_Kumagai_Oba_correction_eV": 1.875, "nearest_atoms": ["Ti -0.15 -1.42 0.00", "N 1.63 -0.94 0.00", "N -0.90 -0.75 1.54", "N -0.90 -0.74 -1.54", "N -2.08 -2.58 0.00", "Si -1.75 2.98 0.00", "Si 2.37 2.53 0.00"], "next_state_found": {"method": "HSE06", "higher_by_eV": {"HSE06": 0.26}, "net_spin_μB": 0, "structure": "One Ti lies on a 4-fold site of Si, with 3 N at 1.82 to 1.87 Å. A 3-fold site of N is empty, 1.61 Å from the Ti."}}, {"method": "HSE06", "charge": 2, "stable_for_fermi_levels_eV": null, "net_spin_μB": 1, "structure": "One Ti lies on a 4-fold site of Si, with 3 N at 1.84 to 1.89 Å. A 3-fold site of N is empty, 1.57 Å from the Ti. Its largest moments, in μB, are 0.33 on Ti and 0.32 on Si.", "energy_eV": {"HSE06": -1476.958}, "of_which_Kumagai_Oba_correction_eV": 0.842}, {"method": "HSE06", "charge": 1, "stable_for_fermi_levels_eV": [0.32, 1.87], "net_spin_μB": 0, "structure": "One Ti lies on a 4-fold site of Si, with 4 N at 1.85 to 2.77 Å. A 3-fold site of N is empty, 1.59 Å from the Ti.", "energy_eV": {"HSE06": -1476.932}, "of_which_Kumagai_Oba_correction_eV": 0.218, "nearest_atoms": ["Ti -0.60 0.52 0.00", "Si 2.20 0.06 0.00", "Si 0.43 -2.25 0.00", "N -0.80 1.53 -1.54", "N -0.80 1.53 1.54", "N -2.15 -0.54 0.00"]}, {"method": "HSE06", "charge": 0, "stable_for_fermi_levels_eV": [1.87, 2.83], "net_spin_μB": 1, "structure": "One Ti lies 0.35 Å from a 4-fold site of Si, with 4 N at 1.91 to 2.75 Å. A 3-fold site of N is empty, 1.42 Å from the Ti. Its largest moments, in μB, are 0.62 on Ti.", "energy_eV": {"HSE06": -1475.067}, "of_which_Kumagai_Oba_correction_eV": 0, "nearest_atoms": ["Ti -0.16 -0.69 0.00", "Si 1.70 1.35 0.00", "Si -1.17 1.77 0.00", "N -0.92 -1.49 -1.56", "N -0.92 -1.49 1.56", "N 1.57 -1.69 0.00"]}, {"method": "HSE06", "charge": -1, "stable_for_fermi_levels_eV": [2.83, 3.94], "net_spin_μB": 0, "structure": "One Ti lies 0.48 Å from a 4-fold site of Si, with 3 N at 1.96 to 2.08 Å and 1 Si at 2.51 Å. A 3-fold site of N is empty, 1.28 Å from the Ti.", "energy_eV": {"HSE06": -1472.235}, "of_which_Kumagai_Oba_correction_eV": 0.2, "nearest_atoms": ["Ti -0.16 -0.62 0.00", "Si 1.69 1.18 0.00", "Si -1.22 1.65 0.00", "N -0.94 -1.52 -1.55", "N -0.94 -1.53 1.55", "N 1.58 -1.76 0.00"], "next_state_found": {"method": "HSE06", "higher_by_eV": {"HSE06": 0.15}, "net_spin_μB": 0, "structure": "One Ti lies 0.35 Å from a 4-fold site of Si, with 3 N at 1.90 to 1.97 Å. A 3-fold site of N is empty, 1.38 Å from the Ti."}}, {"method": "HSE06", "charge": -2, "stable_for_fermi_levels_eV": [3.94, 5.56], "net_spin_μB": 1, "structure": "One Ti lies 0.39 Å from a 4-fold site of Si, with 3 N at 2.00 to 2.02 Å and 2 Si at 2.57 Å. A 3-fold site of N is empty, 1.35 Å from the Ti. Its largest moments, in μB, are 0.82 on Ti.", "energy_eV": {"HSE06": -1468.299}, "of_which_Kumagai_Oba_correction_eV": 0.81, "nearest_atoms": ["Ti -0.10 0.67 0.00", "Si 0.13 -1.44 -1.44", "Si 0.13 -1.44 1.44", "N 1.60 1.73 0.01", "N -0.98 1.48 1.62", "N -0.98 1.48 -1.62"], "next_state_found": {"method": "HSE06", "higher_by_eV": {"HSE06": 0.26}, "net_spin_μB": 1, "structure": "One Ti lies 0.57 Å from a 4-fold site of Si, with 3 N at 2.06 to 2.14 Å and 2 Si at 2.41 to 2.54 Å. A 3-fold site of N is empty, 1.19 Å from the Ti. Its largest moments, in μB, are 0.83 on Ti."}}, {"method": "HSE06", "charge": -3, "stable_for_fermi_levels_eV": [5.56, 5.78], "net_spin_μB": 2, "structure": "One Ti lies 0.46 Å from a 4-fold site of Si, with 3 N at 2.02 to 2.11 Å and 2 Si at 2.48 Å. A 3-fold site of N is empty, 1.27 Å from the Ti. Its largest moments, in μB, are 1.28 on Ti, 0.11 on Si and 0.11 on Si.", "energy_eV": {"HSE06": -1462.738}, "of_which_Kumagai_Oba_correction_eV": 1.838, "nearest_atoms": ["Ti -0.05 0.63 0.00", "Si 0.09 -1.39 -1.43", "Si 0.09 -1.39 1.43", "N 1.61 1.77 0.01", "N -1.05 1.58 -1.60", "N -1.04 1.58 1.60"], "next_state_found": {"method": "HSE06", "higher_by_eV": {"HSE06": 0.03}, "net_spin_μB": 0, "structure": "One Ti lies 0.41 Å from a 4-fold site of Si, with 3 N at 2.03 Å and 2 Si at 2.47 Å. A 3-fold site of N is empty, 1.34 Å from the Ti."}}, {"method": "HSE06", "charge": -4, "stable_for_fermi_levels_eV": null, "net_spin_μB": 1, "structure": "One Ti lies 0.46 Å from a 4-fold site of Si, with 3 N at 1.98 to 2.12 Å and 2 Si at 2.43 Å. A 3-fold site of N is empty, 1.28 Å from the Ti. Its largest moments, in μB, are 0.72 on Ti.", "energy_eV": {"HSE06": -1456.61}, "of_which_Kumagai_Oba_correction_eV": 3.203}, {"method": "HSE06", "charge": -5, "stable_for_fermi_levels_eV": null, "net_spin_μB": 0, "structure": "One Ti lies 0.59 Å from a 4-fold site of Si, with 3 N at 2.09 to 2.19 Å and 3 Si at 2.37 to 2.52 Å. A 3-fold site of N is empty, 1.22 Å from the Ti. Of the host's other atoms, these have drawn together: Si–Si from 3.00 to 2.37 Å. Of the host's other atoms, these have drawn apart: Si–N from 1.73 to 2.74 Å.", "energy_eV": {"HSE06": -1449.913}, "of_which_Kumagai_Oba_correction_eV": 4.924}], "search": {"charges_tried": [-5, -4, -3, -2, -1, 0, 1, 2, 3, 4, 5], "r2SCAN_relaxations_in_the_small_cell": 522, "r2SCAN_relaxations_in_the_main_cell": 69, "HSE06_relaxations": 30}, "host_crystal": {"lattice": "relaxed in r²SCAN", "primitive_cell_Å": ["0.0000 0.0000 -2.9056", "3.8027 -6.5865 0.0000", "-7.6055 0.0000 0.0000"], "atoms_Å": ["Si -4.0126 -3.9121 -2.1792", "Si 0.2099 -2.6744 -0.7264", "Si 1.3817 -5.4311 -0.7264", "Si -5.1844 -1.1554 -2.1792", "Si -2.2112 -1.5190 -2.1792", "Si -1.5916 -5.0676 -0.7264", "N -3.8027 -2.1955 -2.1792", "N 0.0000 -4.3910 -0.7264", "N -2.4278 -4.6168 -2.1792", "N -1.3750 -1.9697 -0.7264", "N -4.8211 -4.4109 -0.7264", "N 1.0184 -2.1756 -2.1792", "N 1.4094 -6.3806 -2.1792", "N -5.2121 -0.2059 -0.7264"], "static_permittivity_in_r2SCAN_xx_yy_zz": [7.7, 7.7, 7.7], "supercells": {"small": {"atoms": 84, "nearest_image_Å": 9.6}, "main": {"atoms": 168, "nearest_image_Å": 13.2, "matrix": [[0, 2, 1], [0, 1, -1], [-4, -1, 0]], "k_point": [0.105, -0.188, -0.292]}, "large": {"atoms": 336, "nearest_image_Å": 16.3}}}, "notes_on_the_results": {"notes_with_values_in_HSE06_unless_they_name_another_method": ["Ti_Si–v_N(-3) has another spin within 0.1 eV, so its spin is undecided."]}, "run_times": ["search of many r²SCAN relaxations, four at a time, in the small cell, 15 runs (83 to 84 atoms): 426 to 1,504 s each on 16 vCPUs (AMD EPYC).", "r²SCAN relaxation, in the main cell, 70 runs: 39 to 262 s each on 8 vCPUs (AMD EPYC, Intel Xeon).", "HSE06 band edges, in the primitive cell (14 atoms): 13 s on 32 vCPUs (AMD EPYC).", "r²SCAN band edges, in the primitive cell, 2 runs (14 atoms): 4 to 16 s each on 32 vCPUs (AMD EPYC).", "HSE06 relaxation, in the main cell, 31 runs: 5 to 16 s each on one H100.", "r²SCAN relaxation, in the large cell: 35 s on 32 vCPUs (AMD EPYC).", "r²SCAN relaxation, in the large cell, 6 runs: 5 to 7 s each on one H100.", "PBE0 relaxation, in the main cell, 6 runs: 5 to 10 s each on one H100.", "PBE0 band edges, in the primitive cell (14 atoms): 11 s on 32 vCPUs (AMD EPYC).", "PBE0 relaxation, in the main cell: 203 s on 16 vCPUs (AMD EPYC)."]}